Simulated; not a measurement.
{"formula": "Sr4CaS5", "space_group": "I4/mmm", "property": "spin–orbit splittings at the band edges", "method": {"name": "r²SCAN with spin–orbit coupling", "program": "dft", "known_error": "In our tests on 11 semiconductors with no atom heavier than tellurium, r²SCAN's split-off energies were typically 5% under the measured ones (in Carrier and Wei, arXiv:cond-mat/0403409), while its gaps are usually too narrow, and its spin splittings have had only one test against measurement (Sakano et al., arXiv:1205.3005)."}, "notes": ["The bands, and so the gap, were made self-consistent with spin–orbit coupling, with no atom moved.", "The crystal has an inversion, which with time reversal keeps every level twofold, so no band's spins are split.", "Coordinates of k are in the reciprocal axes of the conventional cell.", "The remaining notes are on the crystal's structure and ground state.", "The gap in r²SCAN+rVV10 is typically 20 to 30% too narrow, by our tests."], "caution": "Some of these results are doubtful; see the notes after them.", "structure": {"cell": {"a": 4.214, "c": 29.733}, "sites": [["Sr", "4e", 0, 0, 0.199], ["Sr", "4e", 0, 0, 0.4017], ["Ca", "2a", 0, 0, 0], ["S", "2b", 0, 0, 0.5], ["S", "4e", 0, 0, 0.0969], ["S", "4e", 0, 0, 0.3004]], "relaxed_in": "r²SCAN+rVV10", "starting_structure": "a calculated one from the Alexandria database"}, "values": {"r²SCAN_gap_without_the_coupling_eV": 2.86, "r²SCAN_gap_with_the_coupling_eV": 2.83, "valence_top_at": "Γ", "conduction_bottom_at": "zone-boundary point k = (0, 0, 1)", "valence_spin_splitting_meV": 0, "valence_spin_splitting_coefficient_α_eV_Å": 0, "conduction_spin_splitting_meV": 0, "conduction_spin_splitting_coefficient_α_eV_Å": 0}, "ground_state": {"method": "r²SCAN+rVV10", "program": "dft", "energy_above_hull_meV_per_atom": 15, "magnetic_order": "none"}, "notes_on_the_results": {"notes": ["Without the coupling, the valence edge at Γ has three levels within 5.6 meV. With it, the second pair of levels there lies 3.8 meV lower than the first, and the third 104 meV lower. The closest fit to one threefold level has a split-off energy of 102 meV. That doesn't count as a value, since without the coupling another level lies only 276 meV beyond them, and may be among those pairs.", "Without the coupling, the conduction edge isn't a threefold level that lies clear of the other bands, so it gets no split-off energy."]}, "run_times": {"this_property": ["r²SCAN single point, 2 runs (10 atoms): 11 s (49 k-points) and 14 s (243 k-points) on 4 vCPUs (AMD EPYC).", "r²SCAN single point with band energies, 3 runs (10 atoms, 49 k-points): from 11 s (bands at 15 k-points) to 19 s (bands at 34 k-points) on 4 vCPUs (AMD EPYC), summing to 43 s.", "r²SCAN+SOC single point with band energies (10 atoms, 49 k-points, with a search for the band edges over many further k-points): 21 s on 16 vCPUs (AMD EPYC).", "Together these used 10 vCPU-minutes."]}}